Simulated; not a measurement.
{"title": "The binding of C–O pairs in Ir", "host": {"structure": "face-centred cubic", "space_group": "Fm-3m (225)", "sites_in_the_supercell": 108, "its_shortest_side_Å": 11.6}, "method": "Plane-wave PAW DFT in VASP 6.6.1, at 0 K and with no zero-point energy, in one periodic supercell of the ideal crystal. The learned potential PET-MAD proposed starts, and r²SCAN relaxed them. PBEsol and RPBE are single points on those structures, scaled to each one's own volume, and might themselves prefer others. All three share r²SCAN's corrections for a denser k-mesh and for elastic images. Relaxations were at a fixed lattice, at 420 eV on a 2×2×2 shifted mesh. The pairs' began shaken, and any symmetry that they nearly ended with was then made exact. The guests' values are from final single points at 500 eV, on a 4×4×4 shifted mesh, with Gaussian smearing of 0.2 eV extrapolated to none. The denser mesh is 6×6×6 shifted, with r²SCAN's density held, so VASP warns of its stress and forces, which aren't used. The potential relaxed 40 placings of the pair, and r²SCAN 5 of those: the nearest few, and the potential's lowest. So a lower form, or a bound one further apart, can have been missed. Sites are compared without the correction for images, with a replaced atom going to the bulk. No run with a guest had spin.", "definitions": "A binding energy is the total energy of the two lone guests' cells, less that of the pair's cell and the perfect one, so it's positive where they attract. It's corrected for each cell's elastic energy with its periodic images, by point dipoles in an anisotropic continuum, from r²SCAN's stresses and stiffness in all three methods. Each guest is on the site that r²SCAN found lowest for it alone, of those listed as tried, and may shift in a pair. Only the lowest place of each sort is given, and another, such as a second kind of void, can lie within 0.03 eV. The host lacks only the atoms that the guests replace. No further vacancy, antisite or third guest takes part, and nothing precipitates, though any of those may lie far lower. Spins are collinear, with no spin–orbit coupling. A relaxation volume is that by which the free crystal would swell, and a moment is that in the atom's own sphere. A guest's neighbours are the host's atoms up to 0.35 Å beyond its nearest. A lone guest's offset of under 0.1 Å from its site may only be left from a shaken start.", "lab_check": "Pairs of a substitutional and an interstitial guest missed our mark against measurements. For O with Ti, V and Ta in Nb, r²SCAN binds too weakly by 0.19, 0.14 and 0.24 eV (27, 25 and 80%), so its mean error is 37% of their mean binding, where the mark was 30%. The signs and the order are right. Those measurements (Lauf and Altstetter, Acta Metall. 27, 1979) rest on a model of trapping in alloys of a few per cent. No other host, and no interstitial but O, was checked.", "known_errors": "The cell's size is probably the largest error. Going from 108 to 256 atoms moved r²SCAN's binding energy of the closest pair by 0.004 eV (2%) for Al–Al in Cu and 0.005 (10%) for Cu–Cu in Al, but by 0.08 (48%) for Ti–O in Al, whose greatest fell by 0.06 (60%). So one of under about 0.1 eV may be the cell's, even where the methods agree. Relaxing at the coarser settings can leave 0.02 eV, which is 20% of a weak binding of 0.1 eV. In five cases, denser meshes moved r²SCAN's by up to 0.024 eV (at most 14% of a case's largest), and the other two methods', with the shared correction, by up to 0.04 (at most 42%). In two, a higher cutoff with harder datasets moved them by up to 0.008 eV (5%). Those tests moved a lone guest's relaxation volume by up to 1.3 Å³ (20%). A harder search with the same potential, from another seed, found no lower pair in 6 of 6 cases. All these tests were in Al or Cu, but for one of the self-consistent mesh in Mo. Halving the smearing moves a binding energy by 0.005 eV on average (5% of a weak one), and by up to 0.025. No second code has repeated these values.", "host's_volume_per_atom_Å³": {"r²SCAN": 14.3, "PBEsol": 14.09, "RPBE": 14.69}, "lone_guests_in_r²SCAN": {"C": {"site": "between the sites", "other_sites_tried_eV_above_it": {"off-centre in a vacancy of Ir": 0.56}, "neighbours_Å": "6 Ir at 2.03", "Bader_charge": -0.61, "relaxation_volume_Å³": 8.3, "principal_elastic_dipoles_eV": [19.7, 19.7, 19.7]}, "O": {"site": "off-centre in a vacancy of Ir", "other_sites_tried_eV_above_it": {"between the sites": 0.35}, "neighbours_Å": "3 Ir at 2.00", "off_its_site_Å": 1.11, "Bader_charge": -0.79, "relaxation_volume_Å³": -0.1, "principal_elastic_dipoles_eV": [-4.1, 1.8, 1.8]}}, "pairs": [{"distance_Å": 1.25, "binding_energy_eV": {"r²SCAN": 1.18, "PBEsol": 1.187, "RPBE": 1.041}, "of_which_the_corrections_eV": {"for_images": -0.019, "to_the_densest_mesh": -0.026}, "r²SCAN": {"shared_neighbours": 3, "change_in_relaxation_volume_Å³": -4.4, "host's_largest_move_Å": 0.06, "C": {"neighbours_Å": "3 Ir at 2.00", "Bader_charge": 0.54}, "O": {"neighbours_Å": "3 Ir at 2.57, 6 Ir at 2.79, 3 Ir at 2.92", "off_its_site_Å": 0.24, "Bader_charge": -1.16}}}, {"distance_Å": 1.3, "binding_energy_eV": {"r²SCAN": 1.238, "PBEsol": 1.383, "RPBE": 1.088}, "of_which_the_corrections_eV": {"for_images": -0.023, "to_the_densest_mesh": -0.016}, "r²SCAN": {"shared_neighbours": 0, "change_in_relaxation_volume_Å³": -6.2, "host's_largest_move_Å": 0.07, "C": {"neighbours_Å": "4 Ir at 2.13", "Bader_charge": 0.38}, "O": {"neighbours_Å": "4 Ir at 2.52, 4 Ir at 2.81", "off_its_site_Å": 0.35, "Bader_charge": -1.1}}}, {"distance_Å": 2.68, "binding_energy_eV": {"r²SCAN": 1.14, "PBEsol": 1.076, "RPBE": 1.004}, "of_which_the_corrections_eV": {"for_images": -0.006, "to_the_densest_mesh": -0.005}, "r²SCAN": {"shared_neighbours": 0, "change_in_relaxation_volume_Å³": -1.2, "host's_largest_move_Å": 0.12, "C": {"neighbours_Å": "4 Ir at 2.00, 1 Ir at 2.07", "Bader_charge": -0.52}, "O": {"neighbours_Å": "2 Ir at 2.00, 1 Ir at 2.01", "off_its_site_Å": 1.15, "Bader_charge": -0.8}}}, {"distance_Å": 4.39, "binding_energy_eV": {"r²SCAN": 0.392, "PBEsol": 0.367, "RPBE": 0.362}, "of_which_the_corrections_eV": {"for_images": 0.002, "to_the_densest_mesh": 0.006}, "r²SCAN": {"shared_neighbours": 0, "change_in_relaxation_volume_Å³": 0.1, "host's_largest_move_Å": 0.13, "C": {"neighbours_Å": "3 Ir at 2.01, 3 Ir at 2.05", "Bader_charge": -0.62}, "O": {"neighbours_Å": "3 Ir at 2.00", "off_its_site_Å": 1.12, "Bader_charge": -0.79}}}, {"distance_Å": 5.16, "binding_energy_eV": {"r²SCAN": 0.117, "PBEsol": 0.1, "RPBE": 0.091}, "of_which_the_corrections_eV": {"for_images": -0.001, "to_the_densest_mesh": -0.008}, "r²SCAN": {"shared_neighbours": 0, "change_in_relaxation_volume_Å³": -0.2, "host's_largest_move_Å": 0.2, "C": {"neighbours_Å": "4 Ir at 2.03, 1 Ir at 2.04, 1 Ir at 2.08", "Bader_charge": -0.6}, "O": {"neighbours_Å": "3 Ir at 2.00", "off_its_site_Å": 1.11, "Bader_charge": -0.79}}}], "greatest_binding_energy_of_these_eV": {"r²SCAN": 1.238, "PBEsol": 1.383, "RPBE": 1.088}, "the_methods'_agreement": {"r²SCAN's_lowest_form_within_0.15_Å_of_the_closest": "attracts in r²SCAN, PBEsol and RPBE", "each_method's_lowest_form": "attracts in r²SCAN, PBEsol and RPBE", "methods_that_prefer_another_form_than_r²SCAN's_by_over_0.02_eV": "none"}, "pairing_constant": {"about": "The number of pairs over the product of the lone guests' numbers, all three counted per host atom, in a dilute solution at equilibrium. It's summed over the listed forms that bind, each by its number of orientations, and has no vibrational or magnetic entropy, so it's good only to an order of magnitude at best. It's less sure where a lone guest rattles on its site, as F does in Cu, whose 24 orientations could as well count as one. The guests may not move fast enough to reach it.", "log10_at_100_°C": {"r²SCAN": 16.7, "PBEsol": 18.6, "RPBE": 14.8}, "log10_at_400_°C": {"r²SCAN": 9.5, "PBEsol": 10.3, "RPBE": 8.4}}, "atoms_near_r²SCAN's_lowest_pair_Å": "C 0.00 0.00 0.00; O 0.00 1.30 0.00; Ir -1.91 -0.95 0.00; Ir 0.00 -0.95 -1.91; Ir 1.91 -0.95 0.00; Ir 0.00 -0.95 1.91; Ir -1.96 2.89 0.00; Ir 0.00 2.89 -1.96; Ir 1.96 2.89 0.00; Ir 0.00 2.89 1.96; Ir -1.97 0.96 -1.97; Ir -1.97 0.96 1.97; Ir 1.97 0.96 -1.97; Ir 1.97 0.96 1.97; Ir 0.00 -2.94 0.00", "doubts": ["Some of these results are doubtful; see the notes after them."], "notes_on_the_results": {"doubts": ["Alone, O is in effect an interstitial bound to a vacancy, so part of a binding may be to the vacancy.", "r²SCAN's binding energy is still +0.12 eV in the farthest form, so further shells, and the guests' periodic images, may matter too."]}, "run_times": ["a reference's energy against its size, by r²SCAN in VASP (1 atoms): 72 s on 32 vCPUs (AMD EPYC).", "a reference's energy against its size, by PBEsol in VASP (1 atoms): 39 s on 32 vCPUs (AMD EPYC).", "a reference's energy against its size, by RPBE in VASP (1 atoms): 39 s on 32 vCPUs (AMD EPYC).", "a relaxation by r²SCAN at the quick settings, in VASP, 15 runs (108 to 109 atoms): 676 to 3,617 s each on 32 vCPUs (AMD EPYC).", "the strained host, for its stiffness, by r²SCAN in VASP, 6 runs (1 atoms): 313 to 358 s each on 32 vCPUs (AMD EPYC, Intel Xeon).", "tests of the perfect cell for a distortion and a moment, by r²SCAN in VASP (108 atoms): 4,508 s on 32 vCPUs (AMD EPYC).", "a single point by r²SCAN at the final settings, and on a denser mesh with its density held, in VASP, 10 runs (108 to 109 atoms): 1,822 to 19,174 s each on 32 vCPUs (AMD EPYC, Intel Xeon).", "a search with the learned potential PET-MAD, 9 runs: 23 to 287 s each on 8 vCPUs (AMD EPYC, Intel Xeon).", "a single point by PBEsol at the final settings, in VASP, 8 runs (108 to 109 atoms): 328 to 4,649 s each on 32 vCPUs (AMD EPYC).", "a single point by RPBE at the final settings, in VASP, 8 runs (108 to 109 atoms): 547 to 7,661 s each on 32 vCPUs (AMD EPYC, Intel Xeon)."]}